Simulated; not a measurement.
{"formula": "Hf3Te2", "space_group": "I4/mmm", "property": "phonon-limited electrical resistivity", "method": {"name": "Harmonic phonons and their coupling to the electrons by linear response in r²SCAN, without spin–orbit coupling, and then the Boltzmann equation, whose result our own script scales to the converged plasma energy", "program": "dft", "known_error": "In our tests it gave 0.35 to 1.6 times the measured resistivities of 37 compounds, and typically 0.85 times."}, "notes": ["The mesh of phonons stands for a supercell 16 Å wide. The electrons' smearing of 0.4 eV, with which the phonons were calculated, can hide a weak charge-density wave. For the sums over the Fermi surface, the phonons and their coupling were interpolated onto a much denser mesh.", "The resistivity that is given without an axis is the inverse of the conductivity's mean over directions, the mean free path is a mean too, and the plasma energy a root mean square.", "In our tests on 20 superconductors, λ in r²SCAN was typically 1.5 times the value inferred from experiment."], "structure": {"cell": {"a": 3.683, "c": 18.253}, "sites": [["Hf", "2a", 0, 0, 0], ["Hf", "4e", 0, 0, 0.4064], ["Te", "4e", 0, 0, 0.1657]], "relaxed_in": "r²SCAN+rVV10", "starting_structure": "a calculated one from the Materials Project"}, "values": {"resistivity_300K_microohm_cm": 61, "resistivity_by_axis_300K_microohm_cm": {"a": 43, "c": 480}, "resistivity_rise_300K_percent_per_K": 0.34, "resistivity_77K_microohm_cm": 13, "resistivity_of_8nm_wire_along_best_of_three_axes_300K_microohm_cm": 61, "current_weighted_mean_free_path_300K_nm": 5.5, "drude_lifetime_300K_fs": 8.9, "electronic_thermal_conductivity_by_wiedemann_franz_300K_W_per_m_K": 12, "plasma_energy_eV": 3.0, "plasma_energy_by_axis_eV": {"a": 3.6, "c": 0.91}, "root_mean_square_fermi_speed_1e6_m_per_s": 0.49, "states_of_both_spins_at_fermi_level_per_eV_per_atom": 0.36, "electron_phonon_coupling_lambda": 0.37, "transport_electron_phonon_coupling": 0.48, "phonon_energy_below_which_half_of_the_transport_coupling_lies_meV": 7.9, "phonon_energy_below_which_half_of_the_resistivity_at_77K_lies_meV": 6.7}, "ground_state": {"method": "r²SCAN+rVV10", "program": "dft", "energy_above_hull_meV_per_atom": 0, "magnetic_order": "none"}, "notes_on_the_results": {"notes": ["The values aren't for the structure given, but for the one to which it relaxes again in r²SCAN without dispersion forces, where its volume is 3.9% larger and its cell's proportions change by 3%.", "In μΩ cm, the resistivity is 1207 times the transport coupling, λ_tr, over the square of the plasma energy in eV, times 0.99 for how fully 300 K excites the phonons, and times 0.96 for the rest: the current favours the states that scatter least, and the bands change within kT of the Fermi level. The rise with temperature and the value at 77 K are by Ziman's formula, which at 77 K lay 10 to 80% above the full Boltzmann equation in our tests.", "The wire is a square one along a, the best of three directions at right angles, whose walls scatter every electron diffusely. Wires in other directions may differ: in our two tests on cubic metals, they gave up to 7% more in NiAl, and about twice as much in ReO₃.", "The mean free path isn't scaled to the converged plasma energy, and its convergence with the mesh for the Fermi surface wasn't checked. With an eighth of the points on the mesh for the Fermi surface, the resistivity comes out 3% lower, and changes by up to 3% along single directions, and the wire's differs by 1%. The full mesh's density of states is within 3% of the converged one. There were 2 runs, in which the phonons' mesh, the k-points and the Fermi surface's mesh stood for supercells of the following widths. At 11, 33 and 89 Å, the softest phonons depended much on their interpolation, and λ was 0.37. The run at 16, 32 and 97 Å gave this result. The phonons were calculated directly at none of the wavevectors that would double the primitive cell, so an instability there could be missed."]}, "run_times": {"this_property": ["r²SCAN single point (5 atoms, 72 k-points): 5 s on 4 vCPUs (AMD EPYC).", "r²SCAN relaxation, 2 runs (5 atoms): 18 s (288 k-points, 6 steps) and 21 s (675 k-points, 5 steps) on 4 vCPUs (AMD EPYC).", "r²SCAN DFPT electron–phonon coupling with its ground state, Boltzmann resistivity and Eliashberg equations (5 atoms, 243 k-points, 9-point q-mesh, 4,608-point fine k- and q-mesh): 56 min on 16 vCPUs (AMD EPYC).", "r²SCAN DFPT electron–phonon coupling with its ground state, Boltzmann resistivity and Eliashberg equations (5 atoms, 200 k-points, 25-point q-mesh, 5,400-point fine k- and q-mesh): 88 min on 60 vCPUs (Intel Xeon).", "Together these used 103 vCPU-hours."]}}